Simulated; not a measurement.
{"formula": "Cs2YUSe4", "space_group": "P2/m", "property": "refractive index and optical absorption", "method": {"name": "r²SCAN+rVV10 by independent particles, moved to HSE06's gap, without excitons, local fields, phonons or spin–orbit coupling", "program": "dft"}, "notes": ["The remaining notes are on the crystal's structure and ground state.", "A partly filled 5f shell has several states in r²SCAN, and a calculation can end in one that is up to 0.1 eV per atom above the lowest, with another gap and another ranking of the magnetic orders.", "The ground state's moments on uranium are the spins alone, without the orbital moments that spin–orbit coupling brings. The real moments on uranium, and their order, may be quite different, or they may vanish.", "r²SCAN puts the filled 5f levels of uranium too high and the empty ones too low, so the real gap may be much wider than r²SCAN's.", "r²SCAN+rVV10 can choose the wrong magnetic order, or give one to a crystal that really has none."], "caution": "Some of these results are doubtful; see the notes after them.", "structure": {"cell": {"a": 7.419, "b": 4.28, "c": 8.679, "beta": 106.51}, "sites": [["Cs", "1a", 0, 0, 0], ["Cs", "1e", 0.5, 0.5, 0], ["Y", "1f", 0, 0.5, 0.5], ["U", "1g", 0.5, 0, 0.5], ["Se", "2m", 0.2236, 0, 0.6877], ["Se", "2n", 0.2633, 0.5, 0.31]], "relaxed_in": "r²SCAN+rVV10", "starting_structure": "a calculated one from the Alexandria database"}, "values": {"refractive_index_at_589_nm": null, "onset_of_direct_absorption_at_1_per_μm_eV": null}, "ground_state": {"method": "r²SCAN+rVV10", "program": "dft", "energy_above_hull_meV_per_atom": 5, "magnetic_order": "ferromagnetic", "kind_of_order_is_decided_in_this_method": false}, "notes_on_the_results": {"notes": ["The unshifted direct gap is under 0.15 eV. The dipoles grow as one over that gap, and a shift doesn't shrink them, so the absorption near the edge can be far too high. So none of the figures in these notes is given as a value.", "Optical spectrum by independent particles, in the DFT code with r²SCAN+rVV10, without excitons, local fields, phonons or spin–orbit coupling. Every transition is moved up by 0.76 eV, which makes the least direct gap 0.81 eV, as in HSE06. That is also its band gap.", "The transition across r²SCAN+rVV10's least direct gap, at Γ, is weak: its Kane energy 2|p|²/m is 0.02 eV, as a mean over polarisations. The first one at that point whose mean Kane energy is 1 eV or more lies 2.79 eV higher.", "Averaged over polarisations, absorption reaches 1 per μm (10⁴ cm⁻¹) at 0.86 eV, which is 0.04 eV above the band gap of 0.81 eV, and 10 per μm at 1.40 eV. At 589 nm (2.10 eV) it is 4.2 per μm.", "Some polarisation reaches 1 per μm at 0.83 eV, and at 1.02 eV all of them do, a spread of 0.19 eV. The first polarisation lies along a and the last perpendicular to the ab plane, 88° apart.", "Up to 8 eV, the mean ε₂, smoothed by 0.1 eV, has peaks of 3.9 at 1.1 eV, 1.4 at 2.3 eV, 5.2 at 4.8 eV and 7.9 at 7.5 eV.", "With the ions held, the mean permittivity is 6.83 in the static limit, for a long-wave index of 2.61 and a birefringence of 0.494. At 589 nm the mean refractive index is 2.14 (1.99 along b, 2.11 at 4° from a and 2.30 nearly perpendicular to the ab plane), with a birefringence of 0.304. That photon's energy lies above the direct gap, so the index there is the real part of a complex one, and can change fast with the wavelength. The mean index doesn't rise from 656 nm to 486, where it is 2.15 and 2.15, so it has no Abbe number.", "Sunlight (AM1.5G) offers 53.6 mA/cm² above the band gap of 0.81 eV, of which a film 500 nm thick on a mirror, with no reflection at its front, absorbs 52.0. With only the radiative loss of a perfect absorber with that gap, the film's efficiency would be 25.3%.", "The shift exceeds the gap that it corrects, so the strength of the absorption near the edge is uncertain. In a magnet one shift for all transitions is crude, and those within an ion's own shell, which colour many such crystals, are missing. With uranium, spin–orbit coupling could lower the edge by anything from almost nothing to about 1.2 eV, and no value from this spectrum is corrected for that. If p, d or f levels of uranium form a band edge, spin–orbit coupling mixes them, which can brighten a weak or forbidden transition, though not one that parity forbids, and can shrink the spread between polarisations. r²SCAN+rVV10 misplaces the f levels of uranium, so the transitions from or to them are unreliable.", "The remaining notes are on the crystal's structure and ground state.", "The magnetic order is undecided, since the lowest states are too close to rank with confidence.", "The gap depends on the order: in r²SCAN+rVV10 and on the same k-points, another state, with opposed spins and no net moment, has a gap of 0.21 eV."], "on_the_method": {"known_error": "Our tests don't cover a spectrum that fails its checks."}}, "run_times": {"this_property": ["HSE06 single point with band energies, 3 runs (8 atoms, 45 k-points, spin-polarised): from 5.5 min (bands at 8 k-points) to 9.7 min (bands at 7 k-points) on 16 vCPUs, summing to 25 min.", "PBEsol+U single point, 2 runs (8 atoms, 12 k-points, spin-polarised): 10 to 57 s each on 4 vCPUs (Intel Xeon).", "PBEsol+U search for the lowest filling of the orbitals (8 atoms, 12 k-points, spin-polarised, light settings): 77 s on 4 vCPUs (Intel Xeon).", "r²SCAN+rVV10 single point with independent-particle optics, 2 runs (8 atoms, 336 k-points, spin-polarised): 7.6 min (1 k-point for the optics, 29 empty bands) and 24 min (63 empty bands, k·p interpolation between the k-points) on 16 vCPUs (Intel Xeon).", "Together these used 15 vCPU-hours."]}}